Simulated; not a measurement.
{"material": "amorphous SiO₂/largely crystalline HfO₂ with an oxide layer of 50% Pr and 50% Ti, at 3.6×10¹⁴ cations/cm²", "family": "thinner and thicker dipole layers between amorphous silica and largely crystalline hafnia", "design": {"dopant": "Pr", "codopant": "Ti", "share": 50, "cations": 4}, "added_cations_1e14_per_cm2": {"Pr": 1.81, "Ti": 1.81}, "method": "Learned potentials made this structure. NEP89 quenched the two films, and PET-MAD relaxed them, and then, with every mass set to 25 u, melted the middle of the stack at 5000 K, held it at 3200 K for 4.5 ps, cooled it to 1400 K in 9 ps and then to 100 K, and relaxed it. r²SCAN in our DFT code at 500 eV (PAW, Γ point, dipole correction) then relaxed it for up to 12 steps, towards 0.12 eV/Å. Atoms tagged 0 stayed where the potentials put them, and those tagged 2 moved as one body. The undoped stacks' and crystalline oxides' values were calculated beforehand in our DFT code, with the same PAW files. A threshold shift is the vacuum step of a blank, which is the same stack with a layer of HfO₂, less this stack's. The learned potential is poor for open 4f shells, so it melted La in place of Pr, and only the DFT relaxation tells the two apart. There Pr is trivalent, with its 4f electrons held in the core, so their levels are left out of the gap. The blank's layer has as many cations as this one. What HSE06 adds to the blank is taken from a blank with eight. No cell was tested for whether bonds still join the silica to the hafnia.", "check_against_measurements": {"summary": "At these doses this method failed its check, on La, Al and Y. With 4 cations their shifts from the blank were 0.165 V off (root mean square), where predicting no shift gives 0.166, and with 12 they were 0.37 V off, against 0.29. From the stack with no layer, which wasn't the check's zero, they were 0.05 and 0.20 V off. At both doses the three came out in the measured order, and differences between them were 0.04 and 0.31 V off, against 0.26 and 0.47 for predicting none. The measured values were interpolated or scaled from other doses. The other elements, and the gap, thickness and energy, are unchecked.", "properties": {}}, "limits": "There is no silicon channel, gate metal or fixed charge, and the layer was put at the interface by hand. The potentials have no explicit long-range electrostatics. PET-MAD's energies favour large dipoles more than r²SCAN's do, so it probably exaggerates differences between layers. The slab's free faces can set its gap. The melt's height is fixed by an assumed volume for each oxide, which the added thickness mostly repeats.", "caution": "Some of these results are doubtful; see the notes after them.", "zero_of_the_shifts": "The blank only adds HfO₂ to HfO₂, which should shift nothing, yet its vacuum step lies 0.21 ± 0.05 V from that of the stack with no layer, for an unknown cause. So the zero of these shifts is unsure by about that much, and those from the blank were mostly more negative than the measured ones.", "cells": 128, "threshold_shift_V": {"mean": -0.266, "standard_error": 0.067}, "added_thickness_angstrom": {"mean": 1.353, "standard_error": 0.024}, "slab_gap_r2SCAN_plus_HSE06_opening_eV": {"mean": 4.618, "standard_error": 0.039}, "energy_per_cation_from_crystalline_oxide_eV": {"mean": -0.273, "standard_error": 0.061}, "single_cells_shifts_V": [-0.76, -0.86, -0.06, -1.14, 0.36, 0.02, -1.42, 1.01, 0.79, -0.22, -1.6, -0.18, 0.22, 0.28, -0.75, -0.97, -1.66, -0.43, -0.12, -0.18, -1.47, 0.98, -2.25, 0.52, -0.57, -1.36, -0.79, -0.64, -0.19, -0.9, -0.18, 0.65, 0.16, -0.05, -0.22, 0.7, -0.55, -1.27, -1.41, -0.09, -1.14, -0.73, 0.72, -0.81, 1.02, -0.57, -0.77, -0.98, -1.16, 1.01, 0.65, -0.61, 1.97, -0.55, -0.04, -0.76, -0.51, -0.11, -0.72, -0.14, 0.27, -0.38, -0.22, 0.59, -0.08, -0.98, -0.74, 0.74, 0.29, 0.97, 0.05, 0.02, 2.27, -0.51, 0.05, -0.99, -0.12, -0.65, -0.2, -0.42, 0.55, 0.8, -0.82, -0.95, -0.86, 0.22, -0.35, -0.05, -0.09, -0.91, -1.06, 0.84, -1.28, -2.09, -0.72, 0.11, -0.42, -0.74, -0.88, -1.21, -0.42, -0.65, 0.49, 0.44, -0.62, -0.78, 0.78, 0.02, -0.37, 1.15, -0.39, 0.33, -0.8, -0.37, -0.21, 0.5, -0.13, -0.61, -1.4, -0.67, 0.22, -0.01, -0.11, 0.43, -1.02, -0.02, 0.68, 0.18], "report": "Means over 128 cells, each ± its standard error. Learned potentials melted, quenched and relaxed them, and r²SCAN relaxed their middles further.\nThreshold shift from the blank: −0.27 ± 0.07 V. Single cells scatter by 0.76 V, with quartiles of −0.77, −0.22 and +0.22 V.\nThat is a dipole of −0.19 ± 0.05 D for each added cation, counted positive where the hafnia's side is positive.\nFrom the stack with no layer, the shift would be −0.05 ± 0.07 V. At this dose that zero came nearer the measurements, on the three elements that were compared.\nFormal ionic charges on the same atoms, with no electronic screening, would give −0.69 ± 0.31 V from the blank.\nIn 4 of the cells, HSE06 at fixed atoms moves the shift by −0.03 ± 0.00 V. That isn't included.\nNo measured shift was compared for Pr.\nMeasured with Ti alone, in other stacks: about +0.25 V for 1 nm of its oxide (Maeng et al., Applied Physics Letters 96, 082905, 2010).\nPr: effective coordination number 5.2, with Pr–O bonds of 2.40 Å. Of its oxygens, 49% also bind Si and 62% Hf. Its depths have a standard deviation of 1.4 Å.\nTi: effective coordination number 4.3, with Ti–O bonds of 1.87 Å. Of its oxygens, 36% also bind Si and 62% Hf. Its depths have a standard deviation of 1.7 Å.\nAgainst the stack with no layer, Si–O–Si bridges change by −1.4 ± 0.2 a cell, and oxygens on just one Si by +3.0 ± 0.3. Against the blank, whose HfO₂ itself opens about two bridges, they change by +0.1 ± 0.2 and −0.1 ± 0.4.\nThickness added to the stack with no layer: +1.35 ± 0.02 Å. The melt was held 1.33 Å taller, by an assumed 36.5 Å³ for each added cation with its oxygen, so this thickness mostly repeats an input.\nGap of the whole slab: 4.62 ± 0.04 eV, against 5.13 in the blank. It is r²SCAN's mean of 3.33 eV, plus the 1.28 eV that HSE06 adds in 4 of the cells.\nIn r²SCAN the highest filled state lies 95% on O, with 31% in the two unmelted outer layers. In r²SCAN the lowest empty state lies 70% on Ti, 23% on O, with 2% in the two unmelted outer layers. A state's shares are as our DFT code divides it among the atoms, and another division would give other shares.\nEnergy to take in a cation from Pr₂O₃ (space group 206, relaxed in r²SCAN in VASP) and TiO₂ (space group 136, relaxed in r²SCAN in VASP): −0.27 ± 0.06 eV. It includes what the fast quench leaves in the glass.\nThe learned potential is poor for open 4f shells, so it melted La in place of Pr, and only the DFT relaxation tells the two apart. There Pr is trivalent, with its 4f electrons held in the core, so their levels are left out of the gap.\nThe blank's layer has as many cations as this one. What HSE06 adds to the blank is taken from a blank with eight. No cell was tested for whether bonds still join the silica to the hafnia.\nr²SCAN's root mean square force on the melted atoms was 0.20 eV/Å before it relaxed them. The largest force left in a cell has a median of 0.10 eV/Å, and is at most 1.93.", "notes_on_the_results": {"known_limit": "Where our DFT code holds a lanthanide's 4f shell in the core, it uses pslibrary's PAW files with an added f projector. That projector was set by agreement with VASP, so a repeat in VASP isn't wholly independent. "}, "run_times": ["melt and quench of 2 cells with the learned potential PET-MAD, 64 runs (155 atoms): 2,982 to 7,378 s each on 4 vCPUs (AMD EPYC, Intel Xeon).", "r²SCAN relaxation in our DFT code, 128 runs (155 atoms): 131 to 1,157 s each on 16 vCPUs (AMD EPYC, Intel Xeon).", "HSE06 single point in our DFT code, 4 runs (155 atoms): 582 to 663 s each on 16 vCPUs (AMD EPYC)."]}